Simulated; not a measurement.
{"formula": "As2Te3", "space_group": "C2/m", "property": "point defect", "of": {"defect": "Sn on As's site", "site": ["As", "4i", 0.295, 0, 0.8586]}, "method": {"name": "DD-RSH-CAM supercell at one k-point, with the atoms relaxed from where r²SCAN+rVV10 left them after a search in PBEsol, and corrected for its size, with r²SCAN+rVV10's changes of energy in a larger supercell of 100 atoms", "program": "VASP 6.6.1, with our DFT code for the band gap and the permittivities, and pydefect 0.10.1 for the correction", "known_error": "Seventeen donors' levels were 0.19 eV from measured ones on average, but the six deeper than 0.1 eV were 0.4 off and the worst 1.7; those tests had no larger supercell and no relaxation in the hybrid."}, "notes": ["Only the nearest neighbours are listed, so longer bonds may be left out. An element's sites are numbered in the order in which the structure lists them.", "The remaining notes are on the crystal's structure and ground state.", "Without spin–orbit coupling, a narrow gap in r²SCAN+rVV10 of a compound of Sb, Te, Hg or Tl can be too wide as well as too narrow.", "With spin–orbit coupling a gap in r²SCAN+rVV10 is usually too narrow, so it needn't be nearer the real one than the gap without."], "caution": "Some of these results are doubtful; see the notes after them.", "structure": {"cell": {"a": 14.624, "b": 4.022, "c": 9.994, "beta": 94.77}, "sites": [["As", "4i", 0.1179, 0, 0.4386], ["As", "4i", 0.295, 0, 0.8586], ["Te", "4i", 0.1284, 0, 0.9681], ["Te", "4i", 0.2787, 0, 0.336], ["Te", "4i", 0.465, 0, 0.712]], "relaxed_in": "r²SCAN+rVV10", "starting_structure": "a measured one from the Crystallography Open Database"}, "values": {"host_band_gap_eV": 0.63, "stable_charges": [1, 0, -1], "transition_levels": [{"charges": "+1/0", "above_valence_band_eV": 0.35, "below_conduction_band_eV": 0.27}, {"charges": "0/-1", "above_valence_band_eV": 0.39, "below_conduction_band_eV": 0.24}], "capture_of_a_carrier": {"charge_before": -1, "captures": "hole", "zero_phonon_line_eV": 0.39, "relaxation_energy_eV": 0.09, "mean_phonon_energy_meV": null, "huang_rhys_factor": null, "classical_barrier_to_nonradiative_capture_eV": null, "emission_peak_if_radiative_eV": 0.31, "emission_width_at_300_K_eV": 0.16}}, "ground_state": {"method": "r²SCAN+rVV10", "program": "our DFT code", "energy_above_hull_meV_per_atom": 0, "magnetic_order": "none"}, "notes_on_the_results": {"notes": ["Charges from +1 to −1 were calculated, in a supercell of 50 atoms whose images lie 10.0 Å apart. There, at one mean-value k-point, away from Γ, VASP relaxed 27 defect structures with PBEsol, and then, with r²SCAN+rVV10, the best at each charge that the defect held. A relaxation stops, often at its first step in the second functional, once it is predicted to gain under 4 meV more in the first or 8 meV in the second, and that gain is counted. One that runs out of steps may have up to 50 meV left. The size correction (after Kumagai and Oba) uses a static permittivity of 21 to 137 by axis. Each of two sites of As had its own search through the charges. The numbers here are for the site As2, on which the defect costs least in r²SCAN+rVV10, to within 0.05 eV, at a charge of +1.", "VASP then relaxed the perfect cell and three of the defect's structures in DD-RSH-CAM, on the same lattice but without dispersion forces. The perfect cell's atoms moved by up to 0.04 Å, which gained 0.07 eV, and the defect's structures were given the same moves beforehand. The valence-band top is the perfect cell's highest level, moved by r²SCAN's step from its k-point to the true top, and the gap of 0.6 eV is DD-RSH-CAM's by our DFT code. These values leave out spin–orbit coupling, which narrows the ground state's gap by 0.14 eV. DD-RSH-CAM's share of exact exchange falls from 100% at short range to 3% at long range, which is the inverse of the crystal's electronic permittivity, and is half way between at 0.4 Å.", "With r²SCAN+rVV10, VASP also relaxed the states that are stable or nearly so in a larger supercell, of 100 atoms whose images lie 14.6 Å apart, and corrected them likewise. That changed their energies by +0.12 eV at +1, +0.09 eV at 0 and +0.10 eV at −1. DD-RSH-CAM wasn't run in that cell, and its energies at those charges are given the same changes.", "As the Fermi level rises through the gap, the defect's charge goes from +1 to 0, then −1. (+1/0) lies 0.35 eV above the valence-band top and 0.27 eV below the conduction-band bottom. (0/−1) lies 0.39 eV above the valence-band top and 0.24 eV below the conduction-band bottom.", "Counting from the valence-band top, the study from r²SCAN+rVV10's energies, in HSE06's gap of 0.8 eV, has (+1/0) at 0.39 eV; (0/−1) at 0.46 eV. That puts (+1/0) 0.37 eV and (0/−1) 0.30 eV below HSE06's conduction-band bottom.", "At a charge of −1, it has 6 Te at 2.99 to 3.06 Å, where As had 6 Te at 2.74 to 2.96 Å. At a charge of 0, with one unpaired electron and 41% of the atoms' spin on one Sn and three Te, it has 6 Te at 2.92 to 3.07 Å, where As had 6 Te at 2.74 to 2.96 Å. At a charge of +1, it has 6 Te at 2.87 to 3.07 Å, where As had 6 Te at 2.74 to 2.96 Å.", "The defect's own relaxation in DD-RSH-CAM gained 0.03 eV at +1, 0.03 eV at 0 and 0.03 eV at −1.", "At a charge of −1 the defect can capture a hole from the valence-band top, which frees 0.39 eV. The atoms then move, by 2.5 amu^½ Å in mass-weighted distance, and give 0.09 eV to phonons, so the emission peaks at 0.31 eV. Of that relaxation, 0.03 eV is the correction for the cell's size, mostly for the ions' polarisation beyond it. The motion and its forces are only those within the cell. They relax too little within the cell for the phonons' energy to be told from noise, but by a classical estimate the band is 0.16 eV wide at half its height at 300 K. As it came, that energy is 14 meV, for a Huang–Rhys factor of 6.2, which is only for information. The two states' parabolas cross 0.27 eV up, which is the classical barrier to capture without light. Any error in DD-RSH-CAM's gap passes into these energies. With so little relaxation the barrier can't be told from noise either. This hybrid's light wasn't checked against measurement.", "The levels on the other site are only for information, and are from r²SCAN+rVV10's energies in the first supercell, counted from HSE06's valence-band top. On As1 it costs 0.12 eV less in mid-gap, and has (+1/−1) at 0.16 eV.", "The charge 0 is stable by only 0.02 eV, which is within this method's error, so it may not be stable at all."]}, "run_times": {"this_property": ["Our DFT code, r²SCAN DFPT permittivity and Born charges with their ground state (10 atoms, 120 k-points, 1,120-point k-mesh for the density and further k-points of its own for the field's response): 10 s on one H100 GPU.", "Our DFT code, RPA@r²SCAN dielectric matrix at one q-point with its ground state (10 atoms, 3 k-points, 1,222 empty bands, 150 eV screening cutoff): 33 s on 16 vCPUs (AMD EPYC).", "Our DFT code, DD-RSH-CAM single point (10 atoms, 60 k-points): 5.1 min on 16 vCPUs (AMD EPYC).", "Our DFT code, DD-RSH-CAM's screened stand-in single point with band energies (10 atoms, 60 k-points, bands at 12 k-points): 3.2 min on 16 vCPUs (AMD EPYC).", "Our DFT code, r²SCAN single point, 2 runs (10 atoms): 6 s (40 k-points) and 16 s (120 k-points) on 4 vCPUs.", "Our DFT code, r²SCAN single point with band energies, 2 runs (10 atoms, 96 k-points): 3 s (bands at 26 k-points) and 3 s (bands at 141 k-points) on one H100 GPU.", "Our DFT code, r²SCAN single point with band energies, 2 runs (10 atoms, 96 k-points): 7 s (bands at 86 k-points) and 7 s (bands at 70 k-points) on 16 vCPUs (AMD EPYC).", "Our DFT code, r²SCAN single point with band energies (10 atoms, 81 k-points, bands at 4 k-points): 10 s on 4 vCPUs (Intel Xeon 6975P-C).", "Our DFT code, HSE06 single point with band energies (10 atoms, 60 k-points, bands at 12 k-points): 4.5 min on 16 vCPUs (AMD EPYC).", "Our DFT code, r²SCAN DFPT Γ-point phonons, permittivity and Born charges with their ground state (10 atoms, 120 k-points, 1,120-point k-mesh for the density and further k-points of its own for the field's response): 12 s on one H100 GPU.", "pydefect, finite-size charge corrections, 30 runs: 2 to 5 s each on 4 vCPUs, summing to 77 s.", "Its runs, timed or not, include those on the perfect crystal, and the semilocal search for the defect's structures."]}}